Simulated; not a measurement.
{"formula": "ErAgGe", "space_group": "P-62m", "property": "Bader charges", "method": {"name": "r²SCAN, with Bader's analysis of the density", "program": "our DFT code", "known_error": "In our tests on ten compounds of lanthanides with 4f in the core, our DFT code's charge on the lanthanide was 0.03 to 0.08 e higher than VASP's, and no other element's differed by more."}, "notes": ["Sites are numbered by element in the order of the structure's list, and are given only where an element's atoms differ by 0.05 e or more.", "A Bader charge is not an oxidation state: in a salt it's usually smaller, and in an alloy it also counts how the atoms share the space.", "Our own script averages the atoms' charges, and gives any maximum of the density on a bond between two like atoms of a non-metal or metalloid to those atoms.", "Electrons between the atoms, as in an electride, count as an atom's unless the density has a maximum there.", "The remaining notes are on the crystal's structure and ground state.", "Er is calculated as trivalent, with its 4f electrons held in the core, so their moment and levels are left out. Its PAW file is pslibrary's, regenerated with an added f projector that was set by agreement with VASP."], "caution": "The crystal's structure or ground state is in some doubt; see the notes after the results.", "values": {"mean_charges_e": {"Er": 1.6, "Ag": -0.46, "Ge": -1.14}, "charges_of_unlike_sites_e": {"Ge1": -0.8, "Ge2": -1.32}, "mean_basin_volumes_Å3": {"Er": 16.4, "Ag": 20.6, "Ge": 23.2}}, "structure": {"cell": {"a": 7.077, "c": 4.163}, "sites": [["Er", "3f", 0.4156, 0, 0], ["Ag", "3g", 0.7481, 0, 0.5], ["Ge", "1a", 0, 0, 0], ["Ge", "2d", "1/3", "2/3", 0.5]], "relaxed_in": "r²SCAN", "starting_structure": "a measured one from the Crystallography Open Database"}, "ground_state": {"method": "r²SCAN", "program": "our DFT code", "energy_above_hull_meV_per_atom": 0, "magnetic_order_without_4f_moments": "none"}, "notes_on_the_results": {"notes": ["The remaining notes are on the crystal's structure and ground state.", "Learned potentials relaxed some other structures of this formula and put them higher, and DFT didn't calculate them, so one may still be lower."]}, "run_times": {"this_property": ["Our DFT code, r²SCAN single point with Bader charges (9 atoms, 588 k-points): 36 s on 4 vCPUs (AMD EPYC)."]}}